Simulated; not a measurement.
{"formula": "LiCoScF6", "space_group": "P-31c", "property": "relaxed structure and formation energy", "method": {"name": "r²SCAN+U (U = 2.3 eV on Co)", "program": "dft", "known_error": "On oxides and halides with a U in our tests, it missed measured formation enthalpies by 0.03 eV per atom and volumes by 1% on average. Its competing phases and elements may have used any of our builds. Put on one zero, their energies agreed within 0.13 meV per atom in nine of ten, but about one magnetic run in fifty ended in another state."}, "notes": ["A learned potential took the relaxation's first steps, and DFT finished it. No distortion of lower symmetry was looked for, except any that an order of spins or orbitals brings, so the crystal may be unstable against one.", "The hull is built from a list of measured and predicted phases of these elements, in the same method. Most of those were relaxed by a learned potential and then loosely by DFT, which in a few left the potential's cell as it was.", "The energies of the metals with a U, and of O₂, F₂ and Cl₂, each have a shift that is fitted to measured formation enthalpies.", "In our tests on fluorides of Cr and Co, the method favoured the metal's higher valence by about 0.2 eV per metal atom, which bears on the energy above the hull.", "The formation energy is relative to bcc Li, Co's fitted energy, hcp Sc (ferromagnetic in r²SCAN, unlike the real metal; the moments lower that metal by about 40 meV per Sc atom) and F₂'s fitted energy.", "Our list of phases has no other structure of this formula, so none was compared.", "In our tests on five chlorides and bromides, the gap in r²SCAN with a U was up to 1.5 eV too narrow. We have tested no fluoride, whose gap may be several eV too narrow.", "r²SCAN+U can choose the wrong magnetic order, or give one to a crystal that really has none."], "caution": "Some of these results are doubtful; see the notes after them.", "structure": {"cell": {"a": 5.263, "c": 8.792}, "sites": [["Li", "2b", 0, 0, 0], ["Co", "2c", "1/3", "2/3", 0.25], ["Sc", "2d", "2/3", "1/3", 0.25], ["F", "12i", 0.0032, 0.3405, 0.63]], "relaxed_in": "r²SCAN+U (U = 2.3 eV on Co)", "before_relaxation": {"source": "a calculated one from the Alexandria database", "space_group": "P-31c", "cell": {"a": 5.322, "c": 9.025}, "sites": [["Li", "2b", 0, 0, 0], ["Co", "2c", "1/3", "2/3", 0.25], ["Sc", "2d", "2/3", "1/3", 0.25], ["F", "12i", 0.0031, 0.3427, 0.6314]]}}, "values": {"formation_energy_eV_per_atom": -3.331, "energy_above_hull_meV_per_atom": 69, "band_gap_eV": 4.09, "gap_is_direct": true, "least_direct_gap_eV": 4.09, "density_g_per_cm3": 3.54, "volume_Å3_per_atom": 11.72, "magnetic_order": "ferromagnetic", "kind_of_order_is_decided_in_this_method": false, "net_moment_μB_per_formula_unit": 3.0, "dimensions_of_bonding": 3, "is_polar": false, "nearest_neighbours_Å": {"Sc–F": 2.02, "Co–F": 2.05, "Li–F": 2.12}, "neighbours": {"Li": "6 F at 2.12 Å [LiF₆ octahedron, angles 86 to 94°]", "Co": "6 F at 2.05 Å [CoF₆ octahedron, angles 83 to 96°]", "Sc": "6 F at 2.02 Å [ScF₆ octahedron, angles 84 to 95°]", "F": "1 Sc at 2.02 Å, 1 Co at 2.05 Å and 1 Li at 2.12 Å"}, "shortest_distances_of_other_pairs_Å": {"Co–Sc": 3.04, "Li–Co": 3.75, "Li–Sc": 3.75}, "lowest_mixture_of_other_formulas": [{"formula": "LiScF4", "space_group": "I4_1/a", "share_of_atoms": 0.667, "formation_energy_eV_per_atom": -3.918, "structure_is_from": "the Materials Project"}, {"formula": "CoF2", "space_group": "P4_2/mnm", "share_of_atoms": 0.333, "formation_energy_eV_per_atom": -2.363, "structure_is_from": "the Materials Project"}], "energy_above_that_mixture_meV_per_atom": 69}, "notes_on_the_results": {"notes": ["The lowest orders that were compared lie within 1 meV per magnetic atom of each other, so in this method the crystal would order only below about 10 K, if at all, unless other pairs of spins couple more strongly.", "Through its 6 F, Li shares corners with 6 Co and 6 Sc. Through its 6 F, Co shares edges with 3 Sc, and corners with 6 Li. Through its 6 F, Sc shares edges with 3 Co, and corners with 6 Li.", "The magnetic order is undecided, since the lowest states are too close to rank with confidence.", "Occupations of the d shells' natural orbitals, out of 1 for each spin, with U = 2.3 eV on Co: Co, majority 1.00 × 5 and minority 1.00 × 2, 0.09 × 2, 0.03.", "The electrons with a U may settle in several states, and this is the lowest that a search found in this cell.", "The band gap is direct, at M. Both edges of the gap belong to the minority spin."]}, "run_times": {"relaxation_and_ground_state": ["The learned potential PET-OMat, first guess at the structure, which DFT may not use (18 atoms): 9 s on 4 vCPUs (AMD EPYC).", "r²SCAN+U single point, 8 runs (18 atoms, spin-polarised): from 4 s (24 k-points, light settings) to 7 s (48 k-points, light settings) on 4 vCPUs (AMD EPYC), summing to 46 s.", "r²SCAN+U single point, 6 runs (spin-polarised): from 8 s (36 atoms, 24 k-points, light settings) to 18 s (18 atoms, 245 k-points) on 16 vCPUs, summing to 75 s.", "r²SCAN+U search for the lowest filling of the orbitals, 2 runs (18 atoms, 18 k-points, spin-polarised, light settings): 5 to 36 s each on 4 vCPUs (AMD EPYC).", "r²SCAN+U relaxation (18 atoms, 48 k-points, spin-polarised, 6 steps): 8 s on 16 vCPUs (AMD EPYC).", "r²SCAN+U single point (18 atoms, 48 k-points, light settings): 3 s on 4 vCPUs (AMD EPYC).", "r²SCAN+U single point with band energies, 2 runs (18 atoms, 245 k-points, spin-polarised): 7 s (bands at 20 k-points) and 11 s (bands at 53 k-points) on 16 vCPUs.", "Together these used 34 vCPU-minutes."]}}